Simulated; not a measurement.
{"formula": "Zr5Ge0.75Ir2.25", "space_group": "P6_3/mcm", "property": "random alloy", "of": {"alloy": "Zr5(Ge1-xIrx)3", "x": 0.75}, "method": {"name": "r²SCAN on a special quasirandom cell of 64 atoms, at 0 K and without the entropy of mixing", "program": "The DFT code, and icet 4.0 for the arrangement", "known_error": "We have no test on such alloys, and in our tests on eight alloys of two metals, the mixing energy missed the measured or fitted one by 17 meV per atom on average, and by 48 in Cu–Au."}, "notes": ["The distances are means over each shared site's 11 nearest atoms."], "values": {"mixing_energy_meV_per_atom": 45.2, "interaction_parameter_eV_per_shared_site": 0.643, "formation_energy_eV_per_atom": -0.784, "density_g_per_cm3": 9.97, "volume_Å3_per_atom": 19.64, "volume_above_vegards_law_percent": 1.0, "mean_nearest_neighbour_distances_Å": {"Zr–Ge": 2.91, "Zr–Ir": 2.88, "Ge–Ge": 3.39, "Ge–Ir": 3.42, "Ir–Ir": 3.19}}, "structure": {"cell": {"a": 8.046, "c": 5.605}, "sites": [["Zr", "4d", "1/3", "2/3", 0], ["Zr", "6g", 0.2437, 0, 0.25], [{"Ge": 0.25, "Ir": 0.75}, "6g", 0.606, 0, 0.25]], "relaxed_in": "r²SCAN", "starting_structure": "one between the relaxed Zr5Ge3 and Zr5Ir3, both begun in the structure of Zr5Ge3, which is a calculated one from the Materials Project"}, "ground_state": {"method": "r²SCAN", "program": "dft", "energy_above_hull_meV_per_atom": 53}, "notes_on_the_results": {"notes": ["Among measured and predicted phases the hull is of Zr5Ir3 (P6_122) and Zr5Ge3 (P6_3/mcm), and lies 8 meV per atom below the end members in this structure, from which the mixing energy is taken.", "The mixing energy takes the end members on their usual meshes, and would be 44.9 meV per atom with them on the cell's own k-points. In our tests on small cells of metals, the k-points left errors of up to 4 meV per atom in the mixing energy.", "Neither end member was found to have moments, and the cell was calculated without spin. Another cell, which was started with parallel spins on Ir, gave a mixing energy of 45.2 meV per atom, at x = 0.75.", "The structure is the supercell's average, in Zr5Ge3's symmetry, and the atoms lie up to 0.25 Å from its sites. A learned potential took the relaxation's first steps, and DFT finished it.", "The formation energy is relative to ω-Zr (lower in r²SCAN than its usual form), diamond Ge and fcc Ir."]}, "run_times": {"this_property": ["r²SCAN single point, 5 runs (16 atoms): from 8 s (36 k-points, spin-polarised) to 68 s (324 k-points) on 4 vCPUs, summing to 2.5 min.", "r²SCAN relaxation, 2 runs (16 atoms): 28 s (175 k-points, 5 steps) and 57 s (324 k-points, 3 steps) on 4 vCPUs (Intel Xeon).", "r²SCAN single point with band energies (16 atoms, 175 k-points, bands at 78 k-points): 25 s on 4 vCPUs (AMD EPYC 9R45).", "The learned potential PET-MAD, first guess at the structure, which DFT may not use (16 atoms): 10 s on 4 vCPUs (AMD EPYC).", "r²SCAN single point, 16 runs (16 atoms): from 22 s (175 k-points, light settings) to 87 s (175 k-points, spin-polarised, light settings) on 4 vCPUs, summing to 13 min.", "r²SCAN single point, 8 runs: from 13 s (16 atoms, 175 k-points, spin-polarised, light settings) to 5.2 min (64 atoms, 75 k-points) on 16 vCPUs (Intel Xeon), summing to 14 min.", "r²SCAN relaxation, 8 runs: from 15 s (16 atoms, 80 k-points, spin-polarised, 2 steps) to 27 min (64 atoms, 40 k-points, spin-polarised, 7 steps) on 16 vCPUs (Intel Xeon), summing to 61 min.", "r²SCAN single point with band energies (16 atoms, 175 k-points, bands at 78 k-points): 19 s on 16 vCPUs (Intel Xeon).", "The learned potential PET-OMat, relaxations of the shaken end members, with the choice of their supercell (64 atoms): 17 s on 4 vCPUs (AMD EPYC).", "icet and the learned potential PET-OMat, search for a special quasirandom structure, and its relaxation to start DFT from (64 atoms): 23 s on 4 vCPUs (AMD EPYC).", "Together these used 21 vCPU-hours.", "Its runs, timed or not, include those on its pure end members."]}}